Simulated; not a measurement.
{"formula": "Sr3Ga9Al2", "space_group": "Immm", "property": "plasma frequency and Fermi velocity", "method": {"name": "r²SCAN", "program": "The DFT code and BoltzTraP2 26.3.1", "known_error": "In our tests on 28 metals, its plasma frequencies missed the measured ones by 13% in the median and were mostly too high, most of all in the magnets Fe and FeSn, at 1.7 and 2.6 times the measured."}, "notes": ["BoltzTraP2 interpolated the bands from 5940 irreducible k-points. The sums over the Fermi surface are at 300 K, without spin–orbit coupling. The plasma frequency is Drude's, unscreened. All electrons are taken to have one mean free path λ, which isn't calculated. Correlations that make electrons heavier are left out."], "values": {"plasma_frequency_eV": 4.95, "rms_fermi_velocity_1e5_m_per_s": 7.69, "resistivity_times_mean_free_path_1e-16_ohm_m2": 16.5, "lowest_plasma_frequency_eV": 4.58, "highest_plasma_frequency_eV": 5.31, "resistivity_times_mean_free_path_along_best_axis_1e-16_ohm_m2": 15.5, "resistivity_times_mean_free_path_along_worst_axis_1e-16_ohm_m2": 19.1}, "structure": {"cell": {"a": 4.368, "b": 10.231, "c": 13.174}, "sites": [["Sr", "2a", 0, 0, 0], ["Sr", "4i", 0, 0, 0.3143], ["Ga", "2d", 0.5, 0, 0.5], ["Ga", "8l", 0, 0.2725, 0.1452], ["Ga", "8l", 0, 0.3707, 0.3373], ["Al", "4h", 0, 0.217, 0.5]], "relaxed_in": "r²SCAN", "starting_structure": "a calculated one from the Alexandria database"}, "ground_state": {"method": "r²SCAN", "program": "dft", "energy_above_hull_meV_per_atom": 100, "magnetic_order": "none"}, "notes_on_the_results": {"notes": ["The plasma frequency is 5.31 eV along c, 4.93 along a and 4.58 along b, with a root mean square of 4.95. On their own k-mesh, these sums have 0.33 states per eV and atom at the Fermi level.", "The resistivity times λ is 15.5 × 10⁻¹⁶ Ω m² along c, 15.5 along a and 19.1 along b, with a harmonic mean of 16.5."]}, "run_times": {"this_property": ["r²SCAN single point with band energies, 13 runs (14 atoms, 160 k-points): from 9 s (bands at 54 k-points) to 79 s (bands at 1,980 k-points) on 16 vCPUs (AMD EPYC), summing to 8.8 min.", "BoltzTraP2, band interpolation and Boltzmann transport, 5 runs (14 atoms, 6 bands): from 6 s (54 irreducible k-points) to 32 s (2,236 irreducible k-points) on 4 vCPUs (AMD EPYC), summing to 66 s.", "BoltzTraP2, band interpolation and Boltzmann transport (14 atoms, 6 bands, 5,940 irreducible k-points): 1.9 min on 32 vCPUs (AMD EPYC).", "Together these used 3.4 vCPU-hours."]}}